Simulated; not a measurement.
{"formula": "Zr6Zn5Al", "space_group": "Immm", "property": "plasma frequency and Fermi velocity", "method": {"name": "r²SCAN", "program": "The DFT code and BoltzTraP2 26.3.1", "known_error": "In our tests on 28 metals, its plasma frequencies missed the measured ones by 13% in the median and were mostly too high, most of all in the magnets Fe and FeSn, at 1.7 and 2.6 times the measured."}, "notes": ["BoltzTraP2 interpolated the bands from 1173 irreducible k-points. The sums over the Fermi surface are at 300 K, without spin–orbit coupling. The plasma frequency is Drude's, unscreened. All electrons are taken to have one mean free path λ, which isn't calculated. Correlations that make electrons heavier are left out."], "values": {"plasma_frequency_eV": 2.89, "rms_fermi_velocity_1e5_m_per_s": 3.29, "resistivity_times_mean_free_path_1e-16_ohm_m2": 20.9, "lowest_plasma_frequency_eV": 2.8, "highest_plasma_frequency_eV": 2.97, "resistivity_times_mean_free_path_along_best_axis_1e-16_ohm_m2": 20.1, "resistivity_times_mean_free_path_along_worst_axis_1e-16_ohm_m2": 21.4}, "structure": {"cell": {"a": 4.694, "b": 6.729, "c": 14.081}, "sites": [["Zr", "4g", 0, 0.2453, 0], ["Zr", "8l", 0, 0.2522, 0.3319], ["Zn", "2b", 0, 0.5, 0.5], ["Zn", "4i", 0, 0, 0.1672], ["Zn", "4j", 0.5, 0, 0.3343], ["Al", "2c", 0.5, 0.5, 0]], "relaxed_in": "r²SCAN", "starting_structure": "a calculated one from the Alexandria database"}, "ground_state": {"method": "r²SCAN", "program": "dft", "energy_above_hull_meV_per_atom": 34, "magnetic_order": "none"}, "notes_on_the_results": {"notes": ["The plasma frequency is 2.97 eV along a, 2.90 along c and 2.80 along b, with a root mean square of 2.89. On their own k-mesh, these sums have 0.55 states per eV and atom at the Fermi level.", "The resistivity times λ is 20.1 × 10⁻¹⁶ Ω m² along a, 21.2 along c and 21.4 along b, with a harmonic mean of 20.9."]}, "run_times": {"this_property": ["r²SCAN single point with band energies, 7 runs (12 atoms, 192 k-points): from 8 s (bands at 65 k-points) to 46 s (bands at 1,173 k-points) on 16 vCPUs (AMD EPYC), summing to 2.5 min.", "BoltzTraP2, band interpolation and Boltzmann transport, 4 runs (12 atoms): from 3 s (8 bands, 65 irreducible k-points) to 8 s (9 bands, 1,173 irreducible k-points) on 4 vCPUs (Intel Xeon), summing to 18 s.", "Together these used 41 vCPU-minutes."]}}